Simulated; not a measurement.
{"formula": "Pd5GeAs", "space_group": "P4/mmm", "property": "orbital make-up of the electronic states", "method": {"name": "r²SCAN, with Löwdin's projections of the states", "program": "our DFT code", "known_error": "In our tests on 61 crystals, our DFT code and VASP agreed within 0.05 eV on a centre and 1 point on a share nine times in ten, but another choice of orbitals often changes a share by 10 to 60% of itself, and typically moves a centre by 0.1 eV, or by 0.3 for an early metal's d and 0.7 for a metal's p."}, "notes": ["Our DFT code projects the states on free atoms' orbitals, made orthogonal by Löwdin's method, and our own script averages over energy, so counts and shares are approximate.", "A shell's centre is the mean energy of the middle 80% of its filled states, over all its element's atoms, and its marks are the means around their 10% and 90% points. Its count includes its share of the bonds, so a formally empty shell has one too.", "Energies are from the Fermi level, and states are counted down to −12 eV, or −17 for Ge 4s, Ge 4p, As 4s and As 4p. A shell may have gaps between its marks, so its centre is a mean and needn't be a level. Weight in a distant band can pull a mark far out, and the centre too.", "Densities of states are of both spins, and are converged to about 5%, except beside narrow peaks and in dips. Those at the Fermi level are averaged over about 0.1 eV, so beside a steep edge they take in its tail.", "The rest of the states lies in shells that aren't named, such as most elements' outer s, or in no orbital, as between the atoms. Most metals' empty p shells aren't projected on, so their neighbours' counts and shares take in part of that weight."], "structure": {"cell": {"a": 3.951, "c": 6.968}, "sites": [["Pd", "1a", 0, 0, 0], ["Pd", "4i", 0, 0.5, 0.2791], ["Ge", "1c", 0.5, 0.5, 0], ["As", "1b", 0, 0, 0.5]], "relaxed_in": "r²SCAN", "starting_structure": "a calculated one from the Alexandria database"}, "values": {"filled_shells": {"Pd 4d": {"electrons_per_atom": 9.3, "centre_eV": -3.45, "lower_mark_eV": -5.6, "upper_mark_eV": -1.7}, "Ge 4s": {"electrons_per_atom": 1.5, "centre_eV": -9.1, "lower_mark_eV": -10.6, "upper_mark_eV": -1.8}, "Ge 4p": {"electrons_per_atom": 2.6, "centre_eV": -4.47, "lower_mark_eV": -6.3, "upper_mark_eV": -1.0}, "As 4s": {"electrons_per_atom": 1.6, "centre_eV": -12.68, "lower_mark_eV": -13.3, "upper_mark_eV": -6.0}, "As 4p": {"electrons_per_atom": 3.5, "centre_eV": -5.17, "lower_mark_eV": -6.9, "upper_mark_eV": -1.4}}, "states_at_the_fermi_level_per_eV_per_atom": 0.41, "mean_states_per_eV_per_atom_in_ranges_from_the_fermi_level": {"−1.5 to 0 eV": 0.44, "−0.3 to 0 eV": 0.31, "0 to 0.3 eV": 0.6, "0 to 1.5 eV": 0.46}, "shares_at_the_fermi_level_percent": {"Pd 4d": 53, "Ge 4p": 21, "As 4p": 10, "As 4s": 4, "Ge 4s": 2, "the rest": 10}, "states_at_the_fermi_level_per_eV_per_atom_of_its_element": {"Pd 4d": 0.31, "Ge 4s": 0.051, "Ge 4p": 0.61, "As 4s": 0.12, "As 4p": 0.3}}, "ground_state": {"method": "r²SCAN", "program": "our DFT code", "energy_above_hull_meV_per_atom": 57, "magnetic_order": "none"}, "notes_on_the_results": {"notes": ["Within 1.5 eV of the Fermi level the density of states, per eV and atom and averaged over about 0.1 eV, is highest (1.36) at −1.45 eV. Within 1.5 eV of the Fermi level it is lowest (0.12) at −0.60 eV."]}, "run_times": {"this_property": ["Our DFT code, r²SCAN single point with density of states (7 atoms, 405 k-points, 2,890-point k-mesh for the density of states): 45 s on 4 vCPUs (AMD EPYC)."]}}